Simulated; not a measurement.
{"formula": "CaEu2Ag3Pb3", "space_group": "P-6m2", "property": "electric field gradients and quadrupole couplings", "method": {"name": "r²SCAN", "program": "dft", "known_error": "In our tests on 74 crystals, none a known magnet or with a U, 83 quadrupole couplings lay typically 10% from the measured ones, but small ones can be far off, and in four salts with nearly degenerate d orbitals Fe's Mössbauer splittings were mostly 1.6 to 3 times too large."}, "notes": ["The gradients are for atoms at rest. Vzz is the tensor's principal value of largest size. A coupling is the size of eQVzz/h, for the isotope's tabulated quadrupole moment Q (Stone, IAEA, INDC(NDS)-0833, 2021). A site's number counts its element's sites in the structure's order.", "Spin–orbit coupling is left out, which can move the gradients at and beside Eu and Pb. In our tests it moved some heavy elements' by next to nothing, and Bi's in Bi₂Se₃ by over half.", "We haven't compared a gradient at Eu with measurement, so the known error doesn't cover it.", "We haven't compared a gradient at Pb1 and Pb2 with measurement, so the known error doesn't cover it.", "The gradients are those of the magnetic state, whose order, uneven filling of the orbitals or slight distortion can give a site a gradient or an asymmetry that the structure's symmetry forbids. Where it makes a site's atoms differ, the largest is given. An NQR line leaves out the hyperfine field of that order, which would split it.", "The remaining notes are on the crystal's structure and ground state.", "r²SCAN puts Eu's filled 4f levels too high, which narrows the gap of a compound of divalent Eu or closes it, and its volume can be 5% too small.", "A non-collinear magnetic order, of which none was calculated, may be lower.", "r²SCAN can choose the wrong magnetic order in a metal."], "caution": "The crystal's structure or ground state is in some doubt; see the notes after the results.", "structure": {"cell": {"a": 4.933, "c": 11.412}, "sites": [["Ca", "1a", 0, 0, 0], ["Eu", "2g", 0, 0, 0.3307], ["Ag", "1d", "1/3", "2/3", 0.5], ["Ag", "2i", "2/3", "1/3", 0.1816], ["Pb", "1f", "2/3", "1/3", 0.5], ["Pb", "2h", "1/3", "2/3", 0.1456]], "relaxed_in": "r²SCAN", "starting_structure": "a calculated one, made by putting other elements into a structure from the Materials Project or the Crystallography Open Database and relaxing it with the learned potential PET-OMat"}, "values": {"sites": {"Ca": {"Vzz_1e21_V_per_m2": -0.07, "asymmetry": 0.13, "Vzz_axis": "along c", "isotope": "43Ca", "quadrupole_coupling_size_MHz": 0.064, "highest_NQR_line_MHz": 0.014}, "Eu": {"Vzz_1e21_V_per_m2": 1.13, "asymmetry": 0.01, "isotope": "151Eu", "quadrupole_coupling_size_MHz": 24.7, "highest_NQR_line_MHz": 7.41}, "Ag1": {"Vzz_1e21_V_per_m2": 12.8, "asymmetry": 0.01}, "Ag2": {"Vzz_1e21_V_per_m2": 8.61, "asymmetry": 0.01}, "Pb1": {"Vzz_1e21_V_per_m2": 7.86, "asymmetry": 0.13}, "Pb2": {"Vzz_1e21_V_per_m2": 36.9, "asymmetry": 0.0}}}, "ground_state": {"method": "r²SCAN", "program": "dft", "energy_above_hull_meV_per_atom": 0, "magnetic_order": "antiferromagnetic"}, "notes_on_the_results": {"notes": ["At Eu, Ag1, Ag2, Pb1 and Pb2, a coarser mesh of k-points may change the gradient by up to a quarter, or by 0.04 × 10²¹ V/m² where it is small.", "The remaining notes are on the crystal's structure and ground state.", "Spin–orbit coupling takes the ground state's density of states at the Fermi level from 0.52 to 0.97 per eV per atom. So large a change may come from a sharp peak, and is then unreliable."]}, "run_times": {"this_property": ["r²SCAN single point with electric field gradients, 2 runs (18 atoms, spin-polarised): 41 s (168 k-points) and 2.7 min (400 k-points) on 16 vCPUs."]}}